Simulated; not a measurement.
{"formula": "Hf5Si3", "space_group": "P6_3/mcm", "property": "surface energy and work function", "of": {"face": "(1 0 -1 1)", "terminations": ["2 Hf, with Si at 0.60 Å beneath it as cut", "Si, with Hf at 0.11 Å beneath it as cut"]}, "method": {"name": "r²SCAN on a slab", "program": "dft", "known_error": "In our r²SCAN tests, work functions were 0.2 eV too low on average and up to 0.7 (37 faces of 16 crystals), and five elements' mean surface energies within 21% of measurement; compounds' are untested."}, "notes": ["The surface stress is rough: in our test on one face of a metal, it went from 0.8 to 1.9 N/m with the mesh and the thickness.", "The cut breaks 26.2 Hf–Hf (2.74 to 3.44 Å) and 24.7 Hf–Si (2.70 to 2.95 Å) bonds per nm², for the two new faces together.", "The slab's two sides differ, so its energy and stress are their means, and any pair of numbers is in the order of the terminations.", "The slab is bare and stoichiometric. A learned potential (PET-OMat) chose its cut and starting positions, from which r²SCAN relaxed it, with its middle held. A reconstruction may have been missed, and no other thickness was tried.", "The values leave out spin–orbit coupling."], "structure": {"cell": {"a": 7.863, "c": 5.479}, "sites": [["Hf", "4d", "1/3", "2/3", 0], ["Hf", "6g", 0.2529, 0, 0.25], ["Si", "6g", 0.6096, 0, 0.25]], "relaxed_in": "r²SCAN", "starting_structure": "a calculated one from the Materials Project", "slab": {"atoms": 48, "thickness_A": 12.8, "surface_cell": {"a": 7.86, "b": 9.58, "gamma": 65.8}}}, "values": {"mean_surface_energy_J_per_m2": 2.24, "work_function_eV": [3.47, 3.61], "mean_tensile_surface_stress_averaged_over_directions_N_per_m": 1.9, "outer_atoms_move_out_from_slab_middle_A": [{"Hf": {"least": -0.44, "greatest": -0.27}}, {"Si": -0.31}]}, "ground_state": {"method": "r²SCAN", "program": "dft", "energy_above_hull_meV_per_atom": 38, "magnetic_order": "none"}, "notes_on_the_results": {"notes": ["Another cut of this face gives 2.2 J/m²."]}, "run_times": {"this_property": ["The learned potential PET-OMat, first guess at the structure, which DFT may not use (16 atoms): 7 s on 4 vCPUs (Intel Xeon).", "The learned potential PET-OMat, screening and relaxations of candidate slabs, 3 runs (at most 112 atoms): from 68 s (1 face) to 2.7 min (11 faces) on 16 vCPUs (AMD EPYC), summing to 5.1 min.", "r²SCAN relaxation in a fixed cell, 2 runs (32 atoms, cell with vacuum, 5 steps): 1.7 min (25 k-points) and 2.2 min (35 k-points) on 4 vCPUs (AMD EPYC).", "r²SCAN relaxation in a fixed cell, 3 runs (cell with vacuum): from 79 s (48 atoms, 20 k-points, 5 steps) to 3.2 min (48 atoms, 20 k-points, 6 steps) on 16 vCPUs (AMD EPYC), summing to 6.4 min.", "r²SCAN single point, 5 runs: from 22 s (16 atoms, 588 k-points) to 12 min (32 atoms, 336 k-points) on 4 vCPUs, summing to 23 min.", "r²SCAN single point (64 atoms, 28 k-points, cell with vacuum): 5 s on one H100 GPU.", "r²SCAN single point, 3 runs (cell with vacuum): from 46 s (32 atoms, 70 k-points) to 2.8 min (48 atoms, 42 k-points) on 16 vCPUs, summing to 4.7 min.", "Together these used 6.1 vCPU-hours and 5 s of an H100.", "These runs were for 5 cuts of its faces together."]}}